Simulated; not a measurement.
{"what": "The least recoil energy that knocks MgF off a surface, as in sputtering and in the ion step of plasma atomic layer etching", "surface": "bare MgO(100), then modified (O replaced by 2 F: 1 in the cell, or 0.7 per nm²)", "kick": "It's given to the group MgF, led by its Mg, with ligands that it shared with its neighbours, along the outward normal. All its atoms get the same velocity, whereas a real collision usually hits one. Of a recoil of the Mg alone, only 56% would be the motion of the group as a whole, so its threshold could be quite different.", "series": "Other records change the material, its ending, the modifier, its coverage, the kicked atoms or the angle.", "method": "Born–Oppenheimer molecular dynamics in plane-wave PAW DFT, with r²SCAN in VASP, a cutoff of 400 eV and no dipole correction. It has Γ alone, Gaussian smearing of 0.08 eV, whose free energy it follows, and the PAW files F, Mg and O.", "search": "The kicked atoms are given one common velocity, and the rest start still, at 0 K. Velocity Verlet moves them on VASP's forces, with no thermostat and a time step that keeps each move under about 0.1 Å. As bonds stretch, the electrons are solved again from spin-polarised starts, and a lower state is taken. A trial near the threshold then goes back to about where that state became the lower. The energy that it still gains is added to the outward motion of the kicked atoms and their ligands. A trial ends once the leading atom has turned back, or has come clear, with whatever it carries, by 2.5 Å more than the covalent radii's sum and at least 4 Å, or by 0.8 Å less once it's over the whole slab and pulled by under 0.2 eV/Å. One that does neither in 1.6 ps or 700 steps, or that nears the slab's next image, counts as not leaving. One that is clear counts as leaving if it has energy to spare. That is its kinetic energy along the normal, less the binding that remains and the numerical drift of the total energy, of which a hot molecule, or one with atoms that weren't kicked, is charged only its rise's share. The binding comes from the slab and the fragment calculated apart, each neutral and as it stands. Kicks are tried until one that takes it off and one that doesn't lie within 6%. That assumes that a stronger kick never does less, which can fail where the atom runs into others or can take them with it. Where that seemed likely, a weaker kick was tried too.", "limits": "This is one site and one direction, and counts only the first flight. What leaves is taken to be neutral, and the electrons stay in their lowest state that was found. Their total spin is free to change, which a real flight may be too quick for, and would then cost more. There are no vibrations, which would spread the threshold, and no spin–orbit coupling, which would lower it for a heavy open-shell atom. It isn't the ion energy at which sputtering begins, since an ion passes on only part of its energy, and that has to be turned outwards.", "check_against_measurements": "Three thresholds in r²SCAN were checked against electron-beam damage. A threshold's largest part is the energy to free an atom, which was checked by 24 elements' cohesive energies, without zero-point or spin–orbit terms. In r²SCAN those are a mean of 0.36 eV (6%) off, and the differences between elements 0.51 eV (25%), of which 94% have the right sign. The three thresholds meet the marks that were set beforehand, and those differences miss theirs, of 20%. Neither check has a surface of this sort, so it's unchecked.", "slab": "Mg₄₈F₂O₄₇, over 141 Å². The slab was cut from the bulk crystal, with 3 planes, of which the lowest is held. Its back is bare and relaxed. The modified layer is the lowest, in r²SCAN+rVV10 in our DFT code, of those that learned potentials proposed after 5,326 trial structures. A plasma leaves a layer that is less ordered, and often thicker. Its lattice is r²SCAN+rVV10's, from our DFT code. Its free atoms were relaxed in r²SCAN in VASP, to a largest force of 0.04 eV/Å.", "threshold_in_r²SCAN": {"eV": 11.4, "between_eV": [11.36, 11.98], "found": "where the spare energy vanishes, by interpolation", "the_Mg_leaves_just_above_it_as": "MgF", "ratio_to_the_frozen_removal_energy": 1.25}, "the_kicked_atoms": {"about": "In r²SCAN, before the kick. Bonds are judged by distance, up to 1.25 times the covalent radii's sum, but none is counted between a compound's cations, and only one for an H on a non-metal. Bader's charges scatter by about 0.1 e between like atoms.", "kicked_mass_Da": 43.3, "depth_of_the_Mg_under_the_highest_atom_Å": 1.41, "bonds_to_the_rest_Å": {"Mg–O": [2.07, 2.1, 2.18, 2.31], "Mg–F": [2.36], "F–Mg": [2.05]}, "bonds_within_the_group_Å": {"Mg–F": [2.04]}, "Bader_charges_e": {"the_kicked_Mg": 1.7, "the_whole_group": 0.81, "mean_of_the_atoms_that_hold_it": {"F": -0.92, "Mg": 1.7, "O": -1.66}}, "the_slab's_gap_on_these_k_points_eV": 4.19}, "frozen_removal_energy": {"about": "The energy to take the kicked atoms far away with every atom frozen, theirs and the slab's, as single points on the r²SCAN structure. The slab and the free atoms are each neutral, and each the lowest that a few starting spins led to. The other methods start from r²SCAN's electronic states, and only rVV10 has long-range dispersion. Nothing relaxes, so it's more than a desorption energy.", "eV": {"r²SCAN": 9.16, "r²SCAN+rVV10": 9.34, "PBEsol": 8.71, "RPBE": 7.66, "HSE06": 9.23}, "the_methods": "agree that it costs energy", "spread_eV": 1.68, "spread_%_of_r²SCAN's": 18.4, "moments_in_r²SCAN_μB": {"free MgF": 1, "the slab that is left": 1.0}}, "trials_in_r²SCAN": [{"kick_eV": 11.36, "outcome": "MgF comes clear, but would fall back", "after_fs": 153, "steps_calculated": 92, "highest_rise_of_the_group's_centre_Å": 4.37, "kinetic_energy_along_the_normal_eV": 0.08, "binding_that_remains_eV": 0.14, "spare_eV": -0.06, "gained_by_changes_of_spin_state_eV": 0.04, "drift_of_the_total_energy_%_of_the_kick": 0.0}, {"kick_eV": 11.98, "outcome": "MgF leaves", "after_fs": 129, "steps_calculated": 67, "highest_rise_of_the_group's_centre_Å": 4.67, "kinetic_energy_along_the_normal_eV": 0.72, "binding_that_remains_eV": 0.14, "spare_eV": 0.59, "gained_by_changes_of_spin_state_eV": 0.26, "drift_of_the_total_energy_%_of_the_kick": -0.1}, {"kick_eV": 13.12, "outcome": "MgF leaves", "after_fs": 105, "steps_calculated": 75, "highest_rise_of_the_group's_centre_Å": 4.82, "kinetic_energy_along_the_normal_eV": 1.86, "binding_that_remains_eV": 0.13, "spare_eV": 1.83, "gained_by_changes_of_spin_state_eV": 0.01, "drift_of_the_total_energy_%_of_the_kick": -1.2}], "tests_of_the_method": {"The frozen removal energy in r²SCAN on a shifted 2×2 mesh": {"eV": 9.2, "difference_eV": 0.04, "difference_%": 0.4}, "The frozen removal energy in r²SCAN with harder or semicore PAW files at 600 eV": {"eV": 9.06, "difference_eV": -0.1, "difference_%": -1.1}}, "structure": {"about": "In Å, with atoms counted from 0.", "cell": [[11.866, 0.0, 0.0], [0.0, 11.866, 0.0], [0.0, 0.0, 19.9]], "symbols": ["Mg", "Mg", "Mg", "Mg", "Mg", "Mg", "Mg", "Mg", "Mg", "Mg", "Mg", "Mg", "Mg", "Mg", "Mg", "Mg", "O", "O", "O", "O", "O", "O", "O", "O", "O", "O", "O", "O", "O", "O", "O", "O", "Mg", "Mg", "Mg", "Mg", "Mg", "Mg", "Mg", "Mg", "Mg", "Mg", "Mg", "Mg", "Mg", "Mg", "Mg", "Mg", "O", "O", "O", "O", "O", "O", "O", "O", "O", "O", "O", "O", "O", "O", "O", "O", "Mg", "Mg", "Mg", "Mg", "Mg", "Mg", "Mg", "Mg", "Mg", "Mg", "Mg", "Mg", "Mg", "Mg", "Mg", "Mg", "O", "O", "O", "O", "O", "O", "O", "O", "O", "O", "O", "O", "O", "O", "O", "F", "F"], "positions": [[11.847, 11.859, 2.04], [11.847, 2.96, 2.04], [11.847, 5.926, 2.04], [11.847, 8.892, 2.04], [2.948, 11.859, 2.04], [2.948, 2.96, 2.04], [2.948, 5.926, 2.04], [2.948, 8.892, 2.04], [5.915, 11.859, 2.04], [5.915, 2.96, 2.04], [5.915, 5.926, 2.04], [5.915, 8.892, 2.04], [8.881, 11.859, 2.04], [8.881, 2.96, 2.04], [8.881, 5.926, 2.04], [8.881, 8.892, 2.04], [1.464, 1.476, 2.0], [1.464, 4.442, 2.0], [1.464, 7.408, 2.0], [1.464, 10.375, 2.0], [4.431, 1.476, 2.0], [4.431, 4.442, 2.0], [4.431, 7.408, 2.0], [4.431, 10.375, 2.0], [7.397, 1.476, 2.0], [7.397, 4.442, 2.0], [7.397, 7.408, 2.0], [7.397, 10.375, 2.0], [10.364, 1.476, 2.0], [10.364, 4.442, 2.0], [10.364, 7.408, 2.0], [10.364, 10.375, 2.0], [1.473, 1.458, 4.139], [1.465, 4.443, 4.126], [1.474, 7.427, 4.139], [1.47, 10.375, 4.124], [4.409, 1.452, 4.144], [4.429, 4.442, 4.123], [4.412, 7.43, 4.144], [4.418, 10.375, 4.036], [7.404, 1.486, 4.101], [7.397, 4.443, 4.12], [7.404, 7.399, 4.1], [7.4, 10.376, 4.109], [10.368, 1.48, 4.11], [10.37, 4.443, 4.117], [10.367, 7.405, 4.11], [10.365, 10.375, 4.105], [11.831, 11.872, 4.099], [11.851, 2.96, 4.122], [11.851, 5.926, 4.122], [11.831, 8.878, 4.099], [2.96, 11.841, 4.149], [2.951, 2.953, 4.132], [2.952, 5.931, 4.132], [2.962, 8.908, 4.15], [5.922, 11.862, 4.109], [5.91, 2.954, 4.128], [5.911, 5.93, 4.127], [5.922, 8.888, 4.109], [8.875, 11.86, 4.113], [8.882, 2.963, 4.113], [8.882, 5.923, 4.113], [8.874, 8.892, 4.113], [11.809, 11.85, 6.171], [11.847, 2.957, 6.199], [11.846, 5.924, 6.199], [11.81, 8.896, 6.171], [2.832, 11.818, 6.457], [2.942, 2.947, 6.204], [2.943, 5.934, 6.205], [2.834, 8.927, 6.455], [5.989, 11.929, 6.165], [5.917, 2.966, 6.199], [5.916, 5.916, 6.199], [5.989, 8.82, 6.166], [8.89, 11.86, 6.184], [8.89, 2.964, 6.188], [8.888, 5.923, 6.187], [8.888, 8.89, 6.184], [1.468, 4.442, 6.239], [1.447, 7.406, 6.268], [1.343, 10.373, 6.125], [4.433, 4.441, 6.244], [4.436, 7.463, 6.272], [7.415, 1.49, 6.228], [7.399, 4.443, 6.236], [7.413, 7.395, 6.227], [7.371, 10.375, 6.239], [10.357, 1.477, 6.228], [10.364, 4.442, 6.236], [10.356, 7.407, 6.228], [10.322, 10.374, 6.223], [4.436, 13.283, 6.272], [1.447, 13.341, 6.268], [3.181, 10.376, 7.864], [4.646, 10.374, 6.007]], "held_atoms": [0, 1, 2, 3, 4, 5, 6, 7, 8, 9, 10, 11, 12, 13, 14, 15, 16, 17, 18, 19, 20, 21, 22, 23, 24, 25, 26, 27, 28, 29, 30, 31], "kicked_atoms": [68, 95], "direction_of_the_kick": [0, 0, 1], "moves_of_over_0.2_Å_by_the_end_of_the_trial_at_11.98_eV": {"O 52": [-0.02, -0.01, -0.21], "Mg 64": [0.2, -0.05, 0.44], "Mg 67": [-0.05, -0.1, 0.24], "Mg 68": [-0.8, -0.76, 4.84], "Mg 69": [0.02, -0.12, 0.2], "O 82": [-0.01, -0.27, 0.9], "O 93": [0.18, 0.12, 0.0], "O 94": [-0.08, 0.11, 0.28], "F 95": [-0.99, 2.29, 4.46], "F 96": [-0.09, -0.24, 0.56]}}, "run_times": ["r²SCAN relaxation in VASP (97 atoms): 512 s on 16 vCPUs (AMD EPYC).", "single point in VASP (r²SCAN), 9 runs (95 to 97 atoms): 75 to 1,397 s each on 16 vCPUs (AMD EPYC, Intel Xeon).", "single points of a free atom or molecule in VASP, in several spin states (r²SCAN), 5 runs (2 atoms): 55 to 80 s each on 16 vCPUs (AMD EPYC, Intel Xeon).", "a leg of a r²SCAN trajectory in VASP, 10 runs (97 atoms): 1,058 to 6,317 s each on 16 vCPUs (AMD EPYC, Intel Xeon).", "single points in VASP (r²SCAN, r²SCAN+rVV10, PBEsol, RPBE), 2 runs (95 to 97 atoms): 172 to 322 s each on 16 vCPUs (AMD EPYC, Intel Xeon).", "single points of a free atom or molecule in VASP, in several spin states (r²SCAN, r²SCAN+rVV10, PBEsol, RPBE) (2 atoms): 100 s on 16 vCPUs (AMD EPYC).", "r²SCAN single point in VASP, with Bader's charges by critic2 (97 atoms): 257 s on 16 vCPUs (AMD EPYC).", "single points in VASP (r²SCAN, HSE06), 2 runs (95 to 97 atoms): 378 to 925 s each on 16 vCPUs (AMD EPYC).", "single points of a free atom or molecule in VASP, in several spin states (r²SCAN, HSE06) (2 atoms): 76 s on 16 vCPUs (Intel Xeon)."]}